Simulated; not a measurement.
{"formula": "Ra4AsBr4", "space_group": "C2/m", "property": "optical response and colour of a metal", "method": {"name": "r²SCAN+rVV10", "program": "dft", "known_error": "In our tests on 21 metals, its reflectance near 633 nm missed the measured one by 4 percentage points in the median, but by 19 to 28 in copper, TiN and AuAl₂, and in an earlier test by 38 in VN."}, "notes": ["The spectrum is that of independent particles, without local fields or spin–orbit coupling. The free electrons' damping isn't calculated, but taken as 0.1 eV. The transitions between bands are smeared by 0.1 eV, and their lifetimes, which would smooth peaks and dips, are left out.", "A reflectance is a flat surface's at normal incidence, and the colour is that of its mirror reflection in daylight. They and ε are means over polarisations. The film is free-standing and has that mean ε, and the sunlight is AM1.5G. The sphere is far smaller than the wavelength, and a value for a range is a mean over photon energy. The dip is the lowest clear local minimum from 390 to 750 nm, and its place is only rough.", "The lowest plasmon is taken as the first energy at which ε₁ rises through zero with an ε₂ under 2, or under 5 if that zero is sharp. The strongest peak of energy loss can lie far higher.", "The remaining notes are on the crystal's structure and ground state.", "Nearly all the compounds of Ra from which the hull is built are copies of like elements' compounds, so a missing competing phase is likelier than usual."], "values": {"unscreened_plasma_energy_of_free_electrons_eV": 1.99, "least_unscreened_plasma_energy_over_polarisations_eV": 1.21, "polarisation_of_plasmon_and_onset": "in the direction in which the crystal conducts best", "lowest_plasmon_eV": 1.21, "interband_onset_eV": null, "width_of_clear_window_above_plasmon_eV": 0.97, "reflectance_percent": {"450 nm": 13, "550 nm": 12, "633 nm": 8, "650 nm": 8}, "permittivity_at_633_nm": {"ε1": 3.0, "ε2": 0.61}, "dip_in_reflectance": {"wavelength_nm": 740, "reflectance_percent": 6}, "interband_ε2": {"0.5 eV": 1.3, "0.75 eV": 2.0, "1 eV": 1.0, "1.25 eV": 1.8, "1.5 eV": 1.6, "2 eV": 0.54, "3 eV": 2.1, "5 eV": 2.0}, "colour_CIELAB": {"L*": 41, "a*": -7, "b*": -5, "C*": 9}, "sunlight_absorbed_by_an_opaque_piece_percent": 81, "daylight_through_a_10_nm_film_percent": 87, "width_of_hyperbolic_range_eV": 0.26, "absorption_of_a_small_sphere_in_water_um2_per_um3": {"400 to 700 nm": 7.4, "700 to 1350 nm": 10}, "mean_interband_ε2_from_800_to_2500_nm": 1.6}, "structure": {"cell": {"a": 15.583, "b": 4.893, "c": 12.248, "beta": 121.72}, "sites": [["Ra", "4i", 0.2047, 0, 0.2891], ["Ra", "4i", 0.407, 0, 0.0918], ["As", "2a", 0, 0, 0], ["Br", "4i", 0.1875, 0, 0.7911], ["Br", "4i", 0.3852, 0, 0.6085]], "relaxed_in": "r²SCAN+rVV10", "starting_structure": "a guess, made by putting other elements into another crystal's structure, with its cell estimated from like compounds, by learned potentials and a fit to DFT's volumes"}, "ground_state": {"method": "r²SCAN+rVV10", "program": "dft", "energy_above_hull_meV_per_atom": 92, "magnetic_order": "none"}, "notes_on_the_results": {"notes": ["The free electrons' plasma energy is 1.99 eV (2.5 along b, 2.1 at 5° from a and 1.2 nearly perpendicular to the ab plane). The plasmon is given for light polarised in the direction in which the crystal conducts best. With the transitions between bands, the lowest plasmon lies at 1.21 eV, where that polarisation's ε₁ rises through zero and ε₂, with the free electrons' part, is 0.92.", "Up to 8 eV, the mean ε₂ of the transitions between bands has local peaks of 2.3 at 1.4 eV, 2.2 at 3.1 eV and 3.9 at 6.5 eV. For light polarised in the direction in which the crystal conducts best, the ε₂ of the transitions between bands is already over 1 at 0.3 eV, the lowest energy that is looked at, so no onset is given. But it falls under 1 higher up. Counting only energies below 5 eV, it stays there longest from 0.42 eV, and that stretch ends at 2.17 eV. It stays under 1 from the plasmon up to 2.17 eV, which is a clear window of 0.97 eV.", "Between 0.5 and 5 eV, a small sphere of it in water absorbs with its most prominent peak at 0.89 eV, where its cross-section for each volume is 37 μm² per μm³ and ε is −3.3 + 1.4i for the polarisation that absorbs most. The sphere's plasmon needs ε₁ near −3.5 and a small ε₂.", "From 0.84 eV to 1.10 eV the crystal is hyperbolic: ε₁ is negative for one polarisation and positive for another, and in both larger in size than ε₂. The loss matters least at 0.95 eV, where ε is −2.4 + 1.2i along b and 3.3 + 1.7i nearly perpendicular to the ab plane. Its lower end is set by the positive ε₁, and just beyond it ε is 2.5 + 2.6i nearly perpendicular to the ab plane. Its upper end is set by the negative ε₁, and just beyond it ε is −1.2 + 1.2i at 11° from a."]}, "run_times": {"this_property": ["r²SCAN+rVV10 single point with independent-particle optics (9 atoms, 160 k-points, 123 empty bands, k·p interpolation between the k-points): 61 min on 16 vCPUs (Intel Xeon)."]}}